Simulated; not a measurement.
{"material": "amorphous Al₁O₁.₀₉N₀.₂₇ on GaN", "family": "amorphous insulators on GaN and silicon carbide", "design": {"channel": "GaN", "host": "Al", "guest": null, "share": 0.5, "nitrogen": 0.2}, "what": "one cell of amorphous Al₁O₁.₀₉N₀.₂₇", "formula": "Al55N15O60", "method": "Quenched from the melt with the learned potential PET-MAD, which also gave the vibrations, and relaxed with its cell in r²SCAN (our DFT code). The gap with vibrations is from one snapshot, so its difference from the gap at rest is noisy. A gap is at Γ. It passes over one filled level for every 20 anions, and up to as many empty ones that are spread over fewer than ten atoms. Our DFT code is version 0.2.0, and VASP is version 6.6.1, in our patched build r10. PET-MAD gives forces in two ways, as the gradient of its energy and by a quicker direct prediction, which needn't agree with it. This cell was quenched with the gradient, and the glasses in the method's own check against measurements with the direct forces. The optical permittivity is from r²SCAN in VASP.", "check_against_measurements": {"summary": "Barriers for holes were compared with 18 photoemission values from three groups, mostly of simple oxides on GaN. A change of insulator within one group's values was 0.63 eV off, against 1.03 eV for predicting no change, but among the metal oxides alone it was hardly better than predicting no change. Barriers for electrons failed the same check (1.6 eV off, no better than no change), and oxynitrides, the interface's own dipole and the other properties are unchecked.", "properties": {"barrier for holes": {"bar": "missed, with an error in a change of 0.63 eV, where 0.5 was allowed and predicting no change gives 1.03", "least_change_taken_as_resolved": "0.65 eV"}}, "failed": {"barrier for electrons": "an error in a change of 1.63 eV, against a bar of 0.50 and 1.60 for predicting no change"}}, "known_limit": "Against 12 measured cases on GaN and SiC, ten of this method's conduction edges were within about 0.8 eV, as often high as low. MgO's was about 3 eV too low, and that of an oxide of Al and Ti 1.5 eV too high. So a change in the barrier for electrons between insulators was no better than predicting none.", "caveats": ["By our own rule, a cell is partly crystallised if its cations' strongest Bragg peak is over half a perfect crystal's. Glassy ones have 0.15 to 0.4 of it, and some lie between.", "The hybrid's gaps of these glasses can miss those of real films by about 2 eV either way. Silica's is 9.9 eV against a measured 8.9 (Afanas'ev and Stesmans, 2000), and MgO's barriers on GaN are 2.3 eV for holes and 0.1 for electrons, against a measured 1.2 and 2.8 (Supardan and colleagues, 2019)."], "quench_ps": 13.8, "partly_crystallised": false, "density_g_cm3": 2.942, "optical_permittivity_zz": 2.969, "gap_ev": {"r2scan": 3.862, "hse06": 4.817, "dielectric_dependent_pbe0": 6.337, "dielectric_dependent_pbe0_with_vibrations": 6.146}, "cations": {"Al": {"anions_around": 4.273, "median_bond_angstrom": 1.811}}, "largest_force_left_ev_angstrom": 0.032, "structure_from_learned_potential": {"lattice_angstrom": [[11.475, 0.0, 0.0], [0.0, 11.475, 0.0], [0.0, 0.0, 11.475]], "sites_fractional": [["O", 0.8563, 0.4502, 0.4906], ["O", 0.0122, 0.8329, 0.9176], ["Al", 0.9356, 0.6472, 0.7124], ["O", 0.5637, 0.6428, 0.9426], ["O", 0.7907, 0.5967, 0.0749], ["Al", 0.7702, 0.6287, 0.2269], ["O", 0.1188, 0.1481, 0.7601], ["O", 0.2108, 0.3314, 0.5779], ["O", 0.2884, 0.2234, 0.3594], ["Al", 0.6066, 0.0788, 0.2139], ["O", 0.7217, 0.7703, 0.2253], ["Al", 0.3625, 0.3364, 0.616], ["O", 0.2834, 0.6186, 0.579], ["Al", 0.7268, 0.6471, 0.9338], ["O", 0.7289, 0.3931, 0.686], ["Al", 0.9455, 0.3235, 0.0249], ["O", 0.7913, 0.3284, 0.9955], ["Al", 0.3203, 0.9058, 0.5814], ["Al", 0.1975, 0.8452, 0.3575], ["O", 0.4845, 0.7106, 0.2342], ["Al", 0.4135, 0.3033, 0.8579], ["Al", 0.0462, 0.7825, 0.5458], ["Al", 0.9146, 0.5949, 0.4672], ["Al", 0.4211, 0.4303, 0.089], ["O", 0.2089, 0.9894, 0.9129], ["O", 0.0087, 0.0566, 0.3128], ["Al", 0.4994, 0.5631, 0.2955], ["O", 0.3813, 0.5416, 0.1818], ["O", 0.7846, 0.369, 0.2528], ["Al", 0.9881, 0.9319, 0.2202], ["Al", 0.4912, 0.7457, 0.8531], ["O", 0.5688, 0.3279, 0.8613], ["O", 0.6396, 0.3793, 0.4719], ["O", 0.8399, 0.0846, 0.5219], ["O", 0.6981, 0.8675, 0.5716], ["N", 0.4, 0.0213, 0.5118], ["O", 0.5773, 0.4127, 0.0826], ["N", 0.0458, 0.3145, 0.3248], ["Al", 0.1106, 0.2257, 0.6309], ["Al", 0.2165, 0.6513, 0.7105], ["Al", 0.2906, 0.584, 0.9136], ["Al", 0.0481, 0.4731, 0.8382], ["O", 0.8176, 0.7002, 0.7992], ["Al", 0.6091, 0.4543, 0.6083], ["Al", 0.8034, 0.0696, 0.8364], ["Al", 0.2597, 0.1121, 0.8107], ["Al", 0.7409, 0.4449, 0.3803], ["N", 0.8634, 0.6941, 0.5782], ["O", 0.1704, 0.133, 0.1474], ["O", 0.2422, 0.4428, 0.3816], ["N", 0.3294, 0.7163, 0.8146], ["O", 0.9756, 0.919, 0.5406], ["N", 0.2242, 0.6952, 0.2995], ["O", 0.6755, 0.0257, 0.8968], ["Al", 0.0523, 0.1843, 0.2361], ["Al", 0.447, 0.6386, 0.5717], ["O", 0.608, 0.614, 0.6037], ["O", 0.295, 0.9678, 0.7208], ["O", 0.3121, 0.2086, 0.9327], ["O", 0.2722, 0.9718, 0.3075], ["Al", 0.9437, 0.4148, 0.2647], ["N", 0.0303, 0.3333, 0.8985], ["Al", 0.5378, 0.2822, 0.4014], ["N", 0.855, 0.964, 0.1456], ["Al", 0.7035, 0.3248, 0.122], ["Al", 0.3747, 0.086, 0.3695], ["Al", 0.5825, 0.9483, 0.8071], ["N", 0.9044, 0.5763, 0.3057], ["Al", 0.4502, 0.1237, 0.622], ["Al", 0.7365, 0.8739, 0.1082], ["N", 0.5898, 0.9364, 0.1436], ["Al", 0.5474, 0.9183, 0.5345], ["O", 0.5689, 0.9037, 0.387], ["O", 0.9773, 0.4417, 0.1166], ["O", 0.704, 0.1682, 0.1329], ["O", 0.2294, 0.6653, 0.0334], ["O", 0.4414, 0.8, 0.5835], ["O", 0.7071, 0.5005, 0.8776], ["N", 0.1063, 0.9095, 0.1088], ["O", 0.1952, 0.8451, 0.5126], ["Al", 0.3336, 0.3575, 0.2931], ["N", 0.9366, 0.0818, 0.9301], ["Al", 0.5788, 0.825, 0.2648], ["Al", 0.0589, 0.9785, 0.9671], ["Al", 0.9782, 0.2111, 0.8168], ["Al", 0.8743, 0.3891, 0.6328], ["O", 0.9602, 0.4967, 0.7089], ["N", 0.4592, 0.8995, 0.9023], ["N", 0.3958, 0.459, 0.933], ["O", 0.0152, 0.685, 0.1374], ["O", 0.6094, 0.7939, 0.7639], ["Al", 0.332, 0.6974, 0.1733], ["Al", 0.4569, 0.9346, 0.0576], ["O", 0.6588, 0.5577, 0.3102], ["Al", 0.9802, 0.0628, 0.4661], ["O", 0.0393, 0.83, 0.3277], ["O", 0.455, 0.461, 0.6382], ["Al", 0.8653, 0.8361, 0.8656], ["O", 0.3337, 0.319, 0.1438], ["N", 0.5167, 0.1524, 0.3142], ["O", 0.1888, 0.5311, 0.8059], ["Al", 0.2464, 0.9748, 0.152], ["Al", 0.7259, 0.3425, 0.8422], ["O", 0.077, 0.7182, 0.6896], ["Al", 0.101, 0.7622, 0.0372], ["O", 0.1014, 0.1536, 0.5001], ["O", 0.0636, 0.6446, 0.4588], ["Al", 0.0519, 0.6758, 0.2927], ["O", 0.5574, 0.0221, 0.6728], ["O", 0.7604, 0.8009, 0.9745], ["Al", 0.2655, 0.5914, 0.4219], ["O", 0.8412, 0.9423, 0.7504], ["Al", 0.8472, 0.1031, 0.0784], ["Al", 0.9428, 0.5764, 0.0586], ["Al", 0.2941, 0.1875, 0.0801], ["O", 0.3418, 0.8461, 0.1159], ["Al", 0.5626, 0.4793, 0.9299], ["O", 0.4263, 0.5976, 0.4255], ["O", 0.4795, 0.3982, 0.315], ["Al", 0.3084, 0.8819, 0.8481], ["Al", 0.8282, 0.9492, 0.5897], ["O", 0.4645, 0.254, 0.5326], ["O", 0.9917, 0.5924, 0.9178], ["O", 0.9715, 0.2764, 0.662], ["Al", 0.7111, 0.7304, 0.6461], ["O", 0.3745, 0.0597, 0.1032], ["N", 0.3675, 0.2163, 0.7274], ["O", 0.9428, 0.212, 0.1309], ["O", 0.8106, 0.2162, 0.7974], ["Al", 0.1646, 0.2979, 0.4261]]}, "structure_after_r2scan": {"lattice_angstrom": [[10.976, 0.152, -0.158], [0.152, 11.416, -0.129], [-0.158, -0.129, 11.963]], "sites_fractional": [["O", 0.8612, 0.457, 0.4906], ["O", 0.0041, 0.8362, 0.9226], ["Al", 0.9361, 0.6671, 0.6929], ["O", 0.5695, 0.6376, 0.9389], ["O", 0.7813, 0.5737, 0.0921], ["Al", 0.7668, 0.6183, 0.2339], ["O", 0.1151, 0.1486, 0.7535], ["O", 0.2078, 0.3404, 0.5745], ["O", 0.2991, 0.2267, 0.3644], ["Al", 0.6046, 0.0753, 0.2089], ["O", 0.7329, 0.7655, 0.2253], ["Al", 0.3639, 0.3394, 0.6177], ["O", 0.2802, 0.6189, 0.5825], ["Al", 0.751, 0.6243, 0.9448], ["O", 0.7295, 0.3953, 0.6876], ["Al", 0.9506, 0.316, 0.0229], ["O", 0.7888, 0.3148, 0.9962], ["Al", 0.3211, 0.9099, 0.5856], ["Al", 0.1995, 0.8488, 0.3583], ["O", 0.4927, 0.6875, 0.2189], ["Al", 0.4047, 0.3047, 0.8589], ["Al", 0.0423, 0.7902, 0.5384], ["Al", 0.9215, 0.5973, 0.4585], ["Al", 0.4103, 0.4294, 0.0867], ["O", 0.2069, 0.9901, 0.907], ["O", 0.0076, 0.06, 0.3129], ["Al", 0.4954, 0.554, 0.3017], ["O", 0.3642, 0.5264, 0.1923], ["O", 0.7849, 0.3687, 0.2518], ["Al", 0.9868, 0.9377, 0.2179], ["Al", 0.498, 0.742, 0.8534], ["O", 0.5645, 0.3273, 0.8621], ["O", 0.6451, 0.3726, 0.4758], ["O", 0.8315, 0.0986, 0.5151], ["O", 0.6889, 0.8811, 0.5716], ["N", 0.4152, 0.0213, 0.5242], ["O", 0.5729, 0.4146, 0.0808], ["N", 0.0457, 0.3094, 0.3273], ["Al", 0.1147, 0.2304, 0.6306], ["Al", 0.2154, 0.6535, 0.711], ["Al", 0.2844, 0.5921, 0.9137], ["Al", 0.0239, 0.4866, 0.8438], ["O", 0.8157, 0.7195, 0.7757], ["Al", 0.6121, 0.4556, 0.604], ["Al", 0.814, 0.0662, 0.8279], ["Al", 0.26, 0.1112, 0.8091], ["Al", 0.7416, 0.4334, 0.3833], ["N", 0.8684, 0.7064, 0.5593], ["O", 0.1755, 0.1333, 0.1518], ["O", 0.2374, 0.4456, 0.3824], ["N", 0.3299, 0.7161, 0.816], ["O", 0.9723, 0.9292, 0.5277], ["N", 0.2263, 0.6984, 0.2987], ["O", 0.7211, 0.9701, 0.8968], ["Al", 0.0531, 0.1828, 0.2376], ["Al", 0.4459, 0.6363, 0.5679], ["O", 0.6134, 0.6156, 0.5994], ["O", 0.3003, 0.968, 0.7229], ["O", 0.3161, 0.2017, 0.9328], ["O", 0.2772, 0.9743, 0.3129], ["Al", 0.9499, 0.4126, 0.2596], ["N", 0.0245, 0.3432, 0.8967], ["Al", 0.538, 0.2732, 0.4095], ["N", 0.8523, 0.9693, 0.1379], ["Al", 0.7031, 0.325, 0.1201], ["Al", 0.3844, 0.0828, 0.3805], ["Al", 0.5846, 0.9454, 0.815], ["N", 0.9168, 0.5743, 0.3027], ["Al", 0.4635, 0.1282, 0.6366], ["Al", 0.7447, 0.8613, 0.1066], ["N", 0.5936, 0.9278, 0.1432], ["Al", 0.5392, 0.9007, 0.5112], ["O", 0.5424, 0.8714, 0.3739], ["O", 0.9909, 0.4328, 0.1186], ["O", 0.6906, 0.1684, 0.1252], ["O", 0.2271, 0.6687, 0.0339], ["O", 0.4398, 0.7967, 0.578], ["O", 0.7132, 0.4895, 0.8812], ["N", 0.1076, 0.9158, 0.1091], ["O", 0.1963, 0.8529, 0.5067], ["Al", 0.329, 0.3623, 0.2879], ["N", 0.9408, 0.0943, 0.9315], ["Al", 0.5775, 0.8124, 0.2505], ["Al", 0.0587, 0.9812, 0.9685], ["Al", 0.9796, 0.2195, 0.8122], ["Al", 0.8751, 0.4033, 0.6311], ["O", 0.9526, 0.5155, 0.7098], ["N", 0.463, 0.8962, 0.9082], ["N", 0.3849, 0.4595, 0.9362], ["O", 0.0139, 0.6875, 0.1365], ["O", 0.6007, 0.7975, 0.7565], ["Al", 0.3292, 0.6909, 0.1751], ["Al", 0.4566, 0.9241, 0.0576], ["O", 0.6615, 0.5556, 0.3243], ["Al", 0.9763, 0.0716, 0.4599], ["O", 0.0341, 0.834, 0.3214], ["O", 0.455, 0.4659, 0.635], ["Al", 0.844, 0.8442, 0.8672], ["O", 0.3354, 0.3123, 0.1437], ["N", 0.5311, 0.1375, 0.3272], ["O", 0.1664, 0.552, 0.8146], ["Al", 0.2522, 0.977, 0.1623], ["Al", 0.7253, 0.3386, 0.8383], ["O", 0.0798, 0.7351, 0.6803], ["Al", 0.0934, 0.7695, 0.0409], ["O", 0.1038, 0.1573, 0.5026], ["O", 0.0764, 0.6485, 0.4544], ["Al", 0.0532, 0.6802, 0.2866], ["O", 0.5704, 0.0593, 0.7241], ["O", 0.7731, 0.774, 0.9835], ["Al", 0.2515, 0.5962, 0.4262], ["O", 0.8573, 0.9517, 0.7345], ["Al", 0.8424, 0.1064, 0.0695], ["Al", 0.9408, 0.569, 0.0746], ["Al", 0.2962, 0.1828, 0.0756], ["O", 0.3466, 0.8419, 0.1264], ["Al", 0.561, 0.477, 0.9339], ["O", 0.4222, 0.5989, 0.4255], ["O", 0.4836, 0.3904, 0.3205], ["Al", 0.3076, 0.8813, 0.8451], ["Al", 0.8256, 0.9663, 0.5857], ["O", 0.4719, 0.2513, 0.5421], ["O", 0.9389, 0.5866, 0.9315], ["O", 0.9728, 0.2891, 0.6649], ["Al", 0.7095, 0.7406, 0.6435], ["O", 0.3813, 0.0554, 0.1038], ["N", 0.3576, 0.2245, 0.7274], ["O", 0.9429, 0.2112, 0.1307], ["O", 0.807, 0.2112, 0.7911], ["Al", 0.1678, 0.2997, 0.4288]]}, "run_times": ["r²SCAN and HSE06 on the channel's crystal in our DFT code (4 atoms): 11 s on 16 vCPUs (Intel Xeon).", "melt and quench of the insulator on the channel with PET-MAD, 10 runs (311 atoms): 803 to 2,347 s each on 16 vCPUs (AMD EPYC, Intel Xeon).", "r²SCAN relaxation of the stack in our DFT code, 10 runs (401 atoms): 290 to 857 s each on 16 vCPUs (AMD EPYC, Intel Xeon).", "melt, quench and vibrations of the glass with PET-MAD, on its energy's gradient, 6 runs (130 atoms): 3,386 to 4,934 s each on 4 vCPUs (Intel Xeon).", "r²SCAN relaxation of the glass in our DFT code, 6 runs (130 atoms): 61 to 313 s each on 16 vCPUs (AMD EPYC, Intel Xeon).", "levels of the glass in our DFT code, once with HSE06 and twice with dielectric-dependent PBE0, 6 runs (130 atoms): 132 to 241 s each on 16 vCPUs (AMD EPYC)."]}